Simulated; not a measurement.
{"formula": "CoFeF4", "space_group": "Pnc2", "property": "magnetic ground state among collinear orders", "method": {"name": "r²SCAN+U (U = 2.3 eV on Co and 2.5 eV on Fe)", "program": "dft", "known_error": "On oxides and halides with a U in our tests, it told rightly whether a magnet has a net moment or is an antiferromagnet in 158 of 184, missed measured ordered moments by 0.3 μB on average, and gave an order to 10 of 11 that really have none. Its competing phases and elements may have used any of our builds. Put on one zero, their energies agreed within 0.13 meV per atom in nine of ten, but about one magnetic run in fifty ended in another state."}, "notes": ["The moments are spins alone, and a site's is that within a sphere whose radius is about 0.4 of its atom's shortest bond.", "In our tests on five chlorides and bromides, the gap in r²SCAN with a U was up to 1.5 eV too narrow. We have tested no fluoride, whose gap may be several eV too narrow."], "caution": "Some of these results are doubtful; see the notes after them.", "values": {"magnetic_order": "antiferromagnetic", "kind_of_order_is_decided_in_this_method": true, "net_moment_μB_per_formula_unit": 0.0, "site_moments_μB": {"Co": [2.64, -2.64], "Fe": [3.47, -3.47]}, "list_of_orders": [{"order": "the ground state's order (spins opposed in none of the Co–Fe pairs at 3.19 Å, all of the Co–Co pairs at 3.68 Å, all of the Co–Fe pairs at 3.73 Å and none of the Co–Co pairs at 5.69 Å)", "energy_meV_per_magnetic_atom": -16.0}, {"order": "spins opposed in half of the Co–Fe pairs at 3.19 Å, all of the Co–Co pairs at 3.68 Å, half of the Co–Fe pairs at 3.73 Å and none of the Co–Co pairs at 5.69 Å", "energy_meV_per_magnetic_atom": -11.8}, {"order": "spins opposed in half of the Co–Fe pairs at 3.19 Å, half of the Co–Co pairs at 3.68 Å, half of the Co–Fe pairs at 3.73 Å and all of the Co–Co pairs at 5.69 Å", "energy_meV_per_magnetic_atom": -9.6}, {"order": "spins opposed in all of the Co–Fe pairs at 3.19 Å, all of the Co–Co pairs at 3.68 Å, none of the Co–Fe pairs at 3.73 Å and none of the Co–Co pairs at 5.69 Å", "energy_meV_per_magnetic_atom": -7.5}, {"order": "Co opposed to Fe (spins opposed in all of the Co–Fe pairs at 3.19 Å, none of the Co–Co pairs at 3.68 Å, all of the Co–Fe pairs at 3.73 Å and none of the Co–Co pairs at 5.69 Å)", "energy_meV_per_magnetic_atom": -6.3}, {"order": "parallel spins", "energy_meV_per_magnetic_atom": 0}]}, "structure": {"cell": {"a": 5.374, "b": 4.664, "c": 5.694}, "sites": [["Co", "2a", 0, 0, 0], ["Fe", "2b", 0.5, 0, 0.3009], ["F", "4c", 0.1635, 0.2331, 0.2651], ["F", "4c", 0.329, 0.7258, 0.5271]], "relaxed_in": "r²SCAN+U (U = 2.3 eV on Co and 2.5 eV on Fe)", "starting_structure": "a calculated one from the Alexandria database"}, "ground_state": {"method": "r²SCAN+U", "program": "dft", "energy_above_hull_meV_per_atom": 21}, "notes_on_the_results": {"notes": ["By their coarse meshes of k-points, the list's energies can be several meV off.", "Another structure of this formula, one built by analogy with a form of NaMnF₄, in space group P2_1/c, lies 20 meV per atom below the crystal.", "Spins are parallel out to 3.19 Å, and opposed in all of the Co–Co pairs at 3.68 Å and in all of the Fe–Fe pairs at 3.68 Å. The spins form alternating (010) layers, 2.3 Å apart.", "This is the lowest state found from 20 collinear starts. The list's distances and energies, per Co or Fe atom, are from rougher runs with fewer k-points, on the structure relaxed from parallel spins. With the full k-points, and relaxed only where that promised a gain, this state lies 16.0 meV per Co or Fe atom below parallel spins. Relaxing this order promised next to no gain, so its structure is the one to which the parallel start relaxed. The list leaves out further states, from −9.4 up.", "The electrons with a U may settle in several states, and this is the lowest that a search found in this cell."]}}